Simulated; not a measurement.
{"material": "amorphous SiO₂/largely crystalline HfO₂ with an oxide layer of 50% Pb and 50% Ti", "family": "dipole layers between amorphous silica and largely crystalline hafnia", "design": {"dopant": "Ti", "codopant": "Pb", "share": 50}, "added_cations_1e14_per_cm2": {"Pb": 3.63, "Ti": 3.63}, "method": "Learned potentials made this structure. NEP89 quenched the two films, and PET-MAD relaxed them, and then, with every mass set to 25 u, melted the middle of the stack at 5000 K, held it at 3200 K for 4.5 ps, cooled it to 1400 K in 9 ps and then to 100 K, and relaxed it. r²SCAN at 500 eV (PAW, Γ point, dipole correction) then relaxed it for up to 12 steps, towards 0.12 eV/Å. Atoms tagged 0 stayed where the potentials put them, and those tagged 2 moved as one body. The undoped stacks' and crystalline oxides' values were calculated beforehand in the DFT code, with the same PAW files. A threshold shift is the vacuum step of a blank, which is the same stack with a layer of HfO₂, less this stack's.", "check_against_measurements": "This method missed its check: for six elements, differences between mean shifts were 0.32 V off, where 0.25 was allowed and predicting no change gives 0.44. That supports a large change's direction, and not its size. The other quantities are unchecked. No measured shift was compared for Pb. Measured with Ti alone, in other stacks: about +0.25 V for 1 nm of its oxide (Maeng et al., Applied Physics Letters 96, 082905, 2010).", "limits": "There is no silicon channel, gate metal or fixed charge, and the layer was put at the interface by hand. The potentials have no explicit long-range electrostatics. PET-MAD's energies favour large dipoles more than r²SCAN's do, so it probably exaggerates differences between layers. The slab's free faces can set its gap. The melt's height is fixed by an assumed volume for each oxide, which the added thickness mostly repeats.", "note": "This is one small glass. Its step scatters from glass to glass by 0.6 to 1.2 V, depending on the layer, so only the mean of many is a prediction. A state's shares are as the DFT code divides it among the atoms, and another division would give other shares.", "zero_of_the_shifts": "The blank only adds HfO₂ to HfO₂, which should shift nothing, yet its vacuum step lies 0.26 ± 0.05 V from that of the stack with no layer, for an unknown cause. So the zero of these shifts is unsure by about that much, and those from the blank were mostly more negative than the measured ones.", "threshold_shift_of_all_cells_V": {"mean": -0.456, "standard_error": 0.061, "cells": 127, "mean_from_the_stack_with_no_layer": -0.196}, "r2SCAN": {"vacuum_step_hafnia_less_silica_eV": -0.356, "slab_gap_eV": 3.322, "highest_filled_state_shares": {"Si": 0.0, "O": 0.95, "Hf": 0.04, "Ti": 0.0, "Pb": 0.0}, "lowest_empty_state_shares": {"Si": 0.01, "O": 0.21, "Hf": 0.01, "Ti": 0.73, "Pb": 0.04}, "threshold_shift_V": -0.884, "largest_force_left_eV_per_angstrom": 0.071, "dopants": {"Pb": {"effective_coordination_number": 3.69, "oxygen_bond_angstrom": 2.393, "share_of_its_oxygens_on_Si": 0.36, "share_of_its_oxygens_on_Hf": 0.57}, "Ti": {"effective_coordination_number": 4.37, "oxygen_bond_angstrom": 1.864, "share_of_its_oxygens_on_Si": 0.25, "share_of_its_oxygens_on_Hf": 0.62}}, "Si_O_Si_bridges": 44, "oxygens_on_one_Si": 8, "O_O_bonds": 0}, "structure_from_the_learned_potentials": {"cell_angstrom": [10.5, 10.5, 29.0], "elements": "Si Si O O O O Si Si O Si Si Si O O Si O O O O O Si Si Si O Si Si O O Si Si O Si O O O O O Si Si O O O O O O O O O O O Si O Si O O O Si O O O Si O O O O O O O O Si Si O O O O O Hf Hf Hf O O O Hf O O O O O Hf O Hf O Hf O O O O Hf O O Hf O Hf Hf Hf O O Hf Hf O Hf O O O O O Hf O O O O O Hf Hf Hf O Hf O Hf O O O O O O Hf O O O O O Hf O Hf O Ti O Pb O Pb O Pb O O O Pb Ti O O Ti Ti O O O", "tags": "11101110100010000010101010011111000100001110011001001010010111100110010111211111121212222121212112221222111211222212111221212112221111222222112111111111111111111111", "positions_angstrom": [[2.32, 0.314, 12.354], [8.152, 1.029, 9.088], [1.813, 5.658, 9.475], [2.651, 1.291, 7.123], [2.581, 10.282, 13.85], [8.907, 9.715, 12.064], [5.76, 8.941, 13.805], [8.625, 1.405, 6.014], [4.948, 5.985, 12.268], [2.862, 2.906, 7.054], [1.826, 6.92, 8.406], [10.411, 3.842, 5.964], [4.096, 7.878, 10.57], [6.499, 3.457, 7.287], [7.624, 4.631, 7.331], [4.256, 3.054, 6.132], [7.015, 5.874, 6.507], [8.949, 10.359, 5.591], [6.464, 9.155, 12.36], [7.37, 8.236, 5.465], [9.85, 0.397, 11.487], [3.783, 0.12, 7.161], [2.279, 4.093, 9.791], [3.461, 9.398, 6.13], [7.828, 8.512, 11.772], [7.291, 8.768, 8.672], [8.755, 1.414, 7.657], [6.789, 4.904, 13.93], [10.448, 3.335, 11.401], [7.746, 3.926, 10.161], [9.844, 1.946, 12.029], [3.934, 7.225, 12.074], [2.096, 7.242, 5.26], [6.136, 8.044, 7.782], [7.091, 1.838, 5.528], [3.363, 4.232, 18.083], [9.135, 4.276, 6.877], [0.604, 6.722, 5.748], [6.324, 7.329, 6.318], [3.176, 3.6, 8.512], [2.652, 1.909, 12.382], [0.817, 10.408, 11.888], [7.514, 2.353, 9.784], [7.843, 4.937, 8.895], [9.776, 2.42, 5.382], [7.632, 8.171, 10.166], [1.815, 8.283, 9.344], [1.421, 3.504, 6.547], [3.222, 7.095, 7.583], [9.194, 4.149, 10.794], [3.409, 7.758, 6.105], [8.639, 8.682, 7.712], [5.842, 4.668, 12.591], [4.869, 7.239, 5.596], [5.527, 10.166, 14.753], [10.0, 7.893, 5.483], [8.78, 8.806, 6.064], [3.116, 10.14, 11.102], [7.026, 10.352, 8.92], [6.669, 4.385, 11.242], [3.253, 3.406, 12.602], [2.378, 7.003, 12.47], [0.985, 3.144, 10.105], [5.224, 0.85, 6.936], [3.758, 9.966, 8.622], [0.585, 4.389, 12.41], [3.137, 4.164, 11.151], [0.204, 5.249, 5.127], [0.657, 6.54, 7.365], [3.197, 9.085, 9.881], [5.748, 2.313, 6.415], [9.437, 0.499, 9.924], [2.019, 2.679, 16.38], [8.696, 0.909, 18.128], [7.906, 2.484, 23.868], [8.871, 6.009, 20.024], [7.443, 5.98, 18.472], [4.76, 4.244, 19.673], [4.785, 7.776, 19.69], [8.743, 7.568, 18.082], [0.813, 0.777, 18.189], [2.656, 5.988, 23.861], [10.024, 7.677, 19.787], [10.348, 2.486, 23.81], [0.878, 4.247, 18.358], [7.908, 5.982, 23.862], [2.65, 9.487, 23.865], [10.302, 7.739, 21.854], [9.053, 7.735, 23.44], [0.816, 9.331, 16.238], [6.466, 9.483, 22.34], [0.934, 2.428, 20.194], [9.054, 0.732, 23.442], [0.943, 6.07, 20.183], [7.579, 4.23, 22.051], [8.603, 9.467, 16.522], [0.726, 7.683, 18.13], [3.8, 0.734, 23.44], [5.052, 0.733, 21.856], [7.581, 0.731, 22.054], [2.143, 2.514, 18.461], [5.052, 7.732, 21.853], [3.8, 7.736, 23.437], [3.802, 4.235, 23.442], [10.009, 0.788, 19.766], [6.184, 9.503, 20.182], [2.218, 5.828, 16.315], [1.216, 5.988, 22.334], [7.456, 9.522, 18.367], [6.18, 5.939, 20.132], [6.466, 5.982, 22.339], [7.58, 7.735, 22.052], [5.052, 4.234, 21.857], [10.303, 0.734, 21.854], [0.944, 9.468, 20.15], [10.349, 5.987, 23.807], [2.176, 5.977, 18.413], [6.172, 0.669, 18.2], [3.671, 2.464, 19.863], [2.33, 7.739, 22.046], [2.331, 0.738, 22.049], [3.347, 0.648, 18.038], [6.465, 2.48, 22.34], [7.454, 2.499, 18.471], [1.214, 9.488, 22.335], [8.89, 2.482, 20.04], [4.794, 0.704, 19.687], [10.344, 9.488, 23.81], [1.217, 2.487, 22.337], [2.655, 2.487, 23.866], [3.287, 7.819, 18.142], [8.572, 4.238, 18.285], [6.058, 4.314, 18.043], [6.179, 2.535, 20.114], [5.091, 9.483, 23.808], [9.053, 4.232, 23.438], [5.097, 2.483, 23.814], [5.099, 5.987, 23.813], [7.901, 9.484, 23.873], [2.331, 4.237, 22.051], [3.672, 5.996, 19.863], [9.99, 4.24, 19.774], [10.303, 4.233, 21.852], [2.151, 9.491, 18.497], [7.373, 5.791, 16.269], [6.398, 4.178, 16.011], [6.611, 7.834, 14.661], [0.32, 6.435, 11.66], [2.677, 4.075, 13.949], [10.059, 0.835, 16.159], [8.9, 9.479, 19.806], [2.336, 8.059, 14.738], [3.633, 9.51, 19.955], [4.662, 3.855, 15.7], [4.361, 8.216, 13.334], [4.032, 1.085, 15.438], [7.819, 6.57, 14.507], [9.502, 7.089, 15.157], [6.214, 7.806, 18.245], [2.836, 4.197, 15.794], [9.87, 8.17, 16.592], [7.252, 2.693, 16.343], [8.23, 7.178, 12.63], [4.881, 3.377, 12.841]]}, "structure_after_r2SCAN": {"cell_angstrom": [10.5, 10.5, 29.0], "elements": "Si Si O O O O Si Si O Si Si Si O O Si O O O O O Si Si Si O Si Si O O Si Si O Si O O O O O Si Si O O O O O O O O O O O Si O Si O O O Si O O O Si O O O O O O O O Si Si O O O O O Hf Hf Hf O O O Hf O O O O O Hf O Hf O Hf O O O O Hf O O Hf O Hf Hf Hf O O Hf Hf O Hf O O O O O Hf O O O O O Hf Hf Hf O Hf O Hf O O O O O O Hf O O O O O Hf O Hf O Ti O Pb O Pb O Pb O O O Pb Ti O O Ti Ti O O O", "tags": "11101110100010000010101010011111000100001110011001001010010111100110010111211111121212222121212112221222111211222212111221212112221111222222112111111111111111111111", "positions_angstrom": [[2.374, 0.331, 12.311], [8.154, 1.022, 9.086], [1.792, 5.668, 9.456], [2.651, 1.291, 7.123], [2.66, 10.396, 13.82], [8.998, 9.666, 12.017], [5.797, 9.046, 13.652], [8.625, 1.405, 6.014], [4.895, 5.993, 12.252], [2.862, 2.906, 7.054], [1.826, 6.92, 8.406], [10.411, 3.842, 5.964], [4.068, 7.828, 10.504], [6.499, 3.457, 7.287], [7.624, 4.631, 7.331], [4.256, 3.054, 6.132], [7.015, 5.874, 6.507], [8.949, 10.359, 5.591], [6.523, 9.265, 12.218], [7.37, 8.236, 5.465], [9.906, 0.381, 11.448], [3.783, 0.12, 7.161], [2.245, 4.112, 9.756], [3.461, 9.398, 6.13], [7.858, 8.532, 11.693], [7.291, 8.768, 8.672], [8.755, 1.414, 7.657], [6.807, 4.914, 13.749], [10.415, 3.349, 11.398], [7.716, 3.914, 10.138], [9.874, 1.922, 12.006], [3.915, 7.253, 12.04], [2.096, 7.242, 5.26], [6.136, 8.044, 7.782], [7.091, 1.838, 5.528], [3.188, 4.352, 17.714], [9.135, 4.276, 6.877], [0.604, 6.722, 5.748], [6.324, 7.329, 6.318], [3.176, 3.6, 8.512], [2.658, 1.929, 12.218], [0.877, 10.407, 11.833], [7.503, 2.34, 9.766], [7.843, 4.937, 8.895], [9.776, 2.42, 5.382], [7.669, 8.147, 10.112], [1.797, 8.299, 9.316], [1.421, 3.504, 6.547], [3.222, 7.095, 7.583], [9.119, 4.127, 10.853], [3.409, 7.758, 6.105], [8.639, 8.682, 7.712], [5.799, 4.676, 12.476], [4.869, 7.239, 5.596], [5.591, 10.273, 14.6], [10.0, 7.893, 5.483], [8.78, 8.806, 6.064], [3.17, 10.11, 11.088], [7.026, 10.352, 8.92], [6.551, 4.413, 11.091], [3.271, 3.4, 12.479], [2.382, 7.058, 12.507], [0.938, 3.188, 10.082], [5.224, 0.85, 6.936], [3.758, 9.966, 8.622], [0.529, 4.399, 12.415], [3.15, 4.202, 11.068], [0.204, 5.249, 5.127], [0.657, 6.54, 7.365], [3.194, 9.069, 9.861], [5.748, 2.313, 6.415], [9.453, 0.493, 9.898], [1.881, 2.76, 16.052], [8.501, 1.022, 17.766], [7.683, 2.612, 23.494], [8.67, 6.131, 19.683], [7.27, 6.107, 18.156], [4.569, 4.365, 19.315], [4.593, 7.903, 19.307], [8.567, 7.701, 17.724], [0.622, 0.909, 17.842], [2.433, 6.116, 23.488], [9.816, 7.801, 19.435], [10.124, 2.614, 23.437], [0.701, 4.362, 17.993], [7.685, 6.11, 23.489], [2.426, 9.615, 23.491], [10.078, 7.867, 21.48], [8.829, 7.863, 23.067], [0.757, 9.442, 15.992], [6.242, 9.611, 21.966], [0.716, 2.561, 19.826], [8.83, 0.86, 23.069], [0.731, 6.177, 19.818], [7.356, 4.358, 21.677], [8.529, 9.59, 16.153], [0.554, 7.779, 17.806], [3.576, 0.863, 23.067], [4.828, 0.862, 21.482], [7.358, 0.859, 21.681], [1.947, 2.624, 18.118], [4.829, 7.861, 21.48], [3.576, 7.864, 23.064], [3.579, 4.364, 23.068], [9.797, 0.906, 19.406], [5.982, 9.631, 19.791], [1.994, 5.942, 15.987], [0.993, 6.116, 21.961], [7.278, 9.639, 17.974], [5.964, 6.079, 19.776], [6.243, 6.11, 21.966], [7.357, 7.863, 21.679], [4.828, 4.362, 21.484], [10.08, 0.863, 21.481], [0.727, 9.592, 19.774], [10.125, 6.115, 23.434], [1.972, 6.095, 18.075], [5.962, 0.782, 17.811], [3.468, 2.584, 19.497], [2.106, 7.867, 21.672], [2.108, 0.866, 21.675], [3.167, 0.758, 17.677], [6.242, 2.609, 21.967], [7.266, 2.612, 18.138], [0.99, 9.616, 21.962], [8.679, 2.594, 19.694], [4.597, 0.816, 19.32], [10.121, 9.616, 23.436], [0.993, 2.615, 21.964], [2.431, 2.615, 23.492], [3.109, 7.949, 17.736], [8.398, 4.346, 17.938], [5.904, 4.427, 17.731], [5.964, 2.642, 19.752], [4.867, 9.611, 23.434], [8.83, 4.36, 23.064], [4.873, 2.611, 23.44], [4.875, 6.115, 23.44], [7.678, 9.612, 23.499], [2.107, 4.365, 21.677], [3.471, 6.125, 19.489], [9.802, 4.352, 19.407], [10.079, 4.361, 21.478], [1.942, 9.616, 18.126], [7.299, 5.885, 16.021], [6.297, 4.292, 15.716], [6.622, 7.916, 14.493], [0.336, 6.474, 11.767], [2.636, 4.132, 13.742], [9.935, 0.972, 15.798], [8.685, 9.6, 19.435], [2.506, 8.172, 14.806], [3.427, 9.622, 19.583], [4.558, 4.111, 15.429], [4.409, 8.323, 13.182], [4.174, 1.257, 15.321], [7.797, 6.618, 14.318], [9.496, 7.143, 14.886], [6.035, 7.923, 17.869], [2.7, 4.31, 15.566], [9.778, 8.29, 16.279], [7.055, 2.748, 16.02], [8.186, 7.156, 12.478], [4.888, 3.352, 12.742]]}, "run_times": ["melt and quench of 2 cells with the learned potential PET-MAD, 64 runs (164 atoms): 3,334 to 6,077 s each on 4 vCPUs (AMD EPYC).", "r²SCAN relaxation, 127 runs (164 atoms): 115 to 1,108 s each on 16 vCPUs (AMD EPYC, Intel Xeon).", "HSE06 single point, 4 runs (164 atoms): 477 to 693 s each on 16 vCPUs (AMD EPYC)."]}